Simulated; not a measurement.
{"formula": "CaMgNi", "space_group": "Pnma", "property": "orbital make-up of the electronic states", "method": {"name": "r²SCAN, with Löwdin's projections of the states", "program": "our DFT code", "known_error": "In our tests on 61 crystals, our DFT code and VASP agreed within 0.05 eV on a centre and 1 point on a share nine times in ten, but another choice of orbitals often changes a share by 10 to 60% of itself, and typically moves a centre by 0.1 eV, or by 0.3 for an early metal's d and 0.7 for a metal's p."}, "notes": ["Our DFT code projects the states on free atoms' orbitals, made orthogonal by Löwdin's method, and our own script averages over energy, so counts and shares are approximate.", "A shell's centre is the mean energy of the middle 80% of its filled states, over all its element's atoms, and its marks are the means around their 10% and 90% points. Its count includes its share of the bonds, so a formally empty shell has one too.", "Energies are from the Fermi level, and states are counted down to −12 eV. A shell may have gaps between its marks, so its centre is a mean and needn't be a level. Weight in a distant band can pull a mark far out, and the centre too.", "Densities of states are of both spins, and are converged to about 5%, except beside narrow peaks and in dips. Those at the Fermi level are averaged over about 0.1 eV, so beside a steep edge they take in its tail.", "The empty d shell of Ca is projected on for the shares, and not for the counts.", "The d shell of Ca is wide enough to take in part of the neighbours' states, so its weight at the Fermi level can be too high."], "caution": "Some of these results are doubtful; see the notes after them.", "structure": {"cell": {"a": 7.229, "b": 4.151, "c": 8.38}, "sites": [["Ca", "4c", 0.0289, 0.25, 0.1749], ["Mg", "4c", 0.1394, 0.25, 0.5594], ["Ni", "4c", 0.2741, 0.25, 0.8711]], "relaxed_in": "r²SCAN", "starting_structure": "a calculated one from the Open Quantum Materials Database"}, "values": {"filled_shells": {"Ni 3d": {"electrons_per_atom": 9.2, "centre_eV": -1.31, "lower_mark_eV": -1.8, "upper_mark_eV": -0.9}}, "states_at_the_fermi_level_per_eV_per_atom": 0.45, "mean_states_per_eV_per_atom_in_ranges_from_the_fermi_level": {"−1.5 to 0 eV": 1.84, "−0.3 to 0 eV": 0.45, "0 to 0.3 eV": 0.48, "0 to 1.5 eV": 0.57}, "shares_at_the_fermi_level_percent": {"Ni 3d": 26, "Ca 3d": 23, "the rest": 51}, "states_at_the_fermi_level_per_eV_per_atom_of_its_element": {"Ca 3d": 0.3, "Ni 3d": 0.35}}, "ground_state": {"method": "r²SCAN", "program": "our DFT code", "energy_above_hull_meV_per_atom": 67, "magnetic_order": "none"}, "notes_on_the_results": {"notes": ["Within 1.5 eV of the Fermi level the density of states, per eV and atom and averaged over about 0.1 eV, is highest (5.60) at −1.20 eV. It stays above half of that from −1.53 to −1.02 eV, which reaches beyond those 1.5 eV. Within 1.5 eV of the Fermi level it is lowest (0.39) at −0.35 eV.", "The rest of the states lies in shells that aren't named, such as most elements' outer s, or in no orbital, as between the atoms. At the Fermi level it is so large that the named shells are a poor description. Most metals' empty p shells aren't projected on, so their neighbours' counts and shares take in part of that weight."]}, "run_times": {"this_property": ["Our DFT code, r²SCAN single point with density of states, 2 runs (12 atoms, 225 k-points, 1,152-point k-mesh for the density of states): 33 to 34 s each on 16 vCPUs (AMD EPYC).", "Of these, the runs added for the analysis of the shells (methods run: r²SCAN) used 8.8 vCPU-minutes.", "Of these, the runs added for the analysis of the Fermi level (methods run: r²SCAN) used 9.1 vCPU-minutes.", "A calculation may also rest on runs that weren't added for it."]}}